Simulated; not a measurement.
{"formula": "BaCe(CO3)2F", "space_group": "R-3m", "property": "surface energy and band edges", "of": {"face": "(1 0 -1 4)", "termination": "2 O, with 2 O (out of CO2) at 0.26 Å, half a plane of C at 0.57 Å, C (out of CO2) at 0.82 Å and F at 1.48 Å beneath it as cut"}, "method": {"name": "r²SCAN+U (U = 1 eV on Ce) on a slab", "program": "dft"}, "notes": ["The cut isn't flat, but goes round some atoms.", "The cut breaks 11.2 Ba–O (2.82 to 2.96 Å), 11.2 Ce–O (2.49 to 2.64 Å) and 2.8 Ba–F (3.00 Å) bonds per nm², for the two new faces together.", "In the slab, the orbitals that have a U started from the crystal's own filling. The free atoms were slightly shaken. The outer ions' other fillings weren't searched, and one may lie lower.", "The slab is bare and stoichiometric. A learned potential (PET-OMat) chose its cut and starting positions, from which r²SCAN+U relaxed it.", "The remaining notes are on the crystal's structure and ground state.", "In our tests on UO₂, CeO₂ and CeF₃, the gap in r²SCAN+U was about 1 to 3 eV too narrow (against the measured gaps in Chen and Kaltsoyannis, J. Phys. Chem. C 126, 11426, 2022; Lukens et al., Chemical Science, 2023; and Itoh et al., Journal of Luminescence, 2009).", "r²SCAN+U can choose the wrong magnetic order, or give one to a crystal that really has none."], "caution": "Some of these results are doubtful; see the notes after them.", "values": {"surface_energy_J_per_m2": null, "ionisation_energy_eV": null, "electron_affinity_eV": null}, "structure": {"cell": {"a": 5.078, "c": 38.152}, "sites": [["Ba", "3a", 0, 0, 0], ["Ba", "3b", 0, 0, 0.5], ["Ce", "6c", 0, 0, 0.2449], ["C", "6c", 0, 0, 0.1075], ["C", "6c", 0, 0, 0.3734], ["O", "18h", 0.1459, 0.8541, 0.3727], ["O", "18h", 0.1457, 0.8543, 0.1066], ["F", "6c", 0, 0, 0.1837]], "relaxed_in": "r²SCAN+U (U = 1 eV on Ce)", "starting_structure": "a measured one from the Crystallography Open Database", "slab": {"atoms": 66, "thickness_A": 12.0, "surface_cell": {"a": 5.08, "b": 14.0, "gamma": 90.0}}}, "ground_state": {"method": "r²SCAN+U", "program": "dft", "energy_above_hull_meV_per_atom": 2, "magnetic_order": "ferromagnetic", "kind_of_order_is_decided_in_this_method": false}, "notes_on_the_results": {"notes": ["The slab, or the cell that it's set against, may not have kept the crystal's state of spins and orbitals. So its figures are unreliable, and none is given as a value.", "The remaining notes are on the crystal's structure and ground state.", "The magnetic order is undecided, since the lowest states are too close to rank with confidence."], "on_the_method": {"known_error": "None applies, since it gives no value."}}, "run_times": {"this_property": ["The learned potential PET-OMat, first guess at the structure, which DFT may not use (22 atoms): 12 s on 4 vCPUs (AMD EPYC).", "The learned potential PET-OMat, screening and relaxations of candidate slabs, 4 runs: from 2.2 min (at most 96 atoms, 1 face) to 9.8 min (at most 96 atoms, 9 faces) on 16 vCPUs (AMD EPYC), summing to 23 min.", "r²SCAN+U relaxation in a fixed cell, with its SCF unconverged, 4 runs (spin-polarised): from 24 min (66 atoms, 8 k-points, cell with vacuum) to 30 min (88 atoms, 4 k-points, cell with vacuum) on 16 vCPUs (Intel Xeon), summing to 1.7 h.", "r²SCAN+U relaxation in a fixed cell, with its SCF unconverged, 2 runs (110 atoms, 8 k-points, spin-polarised, cell with vacuum, 6 steps): 95 min to 3.3 h each on 32 vCPUs (Intel Xeon).", "r²SCAN+U relaxation in a fixed cell, 4 runs (spin-polarised): from 25 min (44 atoms, 24 k-points, 6 steps) to 2.0 h (88 atoms, 4 k-points, cell with vacuum, 13 steps) on 32 vCPUs, summing to 5.6 h.", "r²SCAN+U relaxation in a fixed cell, 6 runs (spin-polarised): from 5.9 min (22 atoms, 56 k-points, 5 steps) to 45 min (88 atoms, 8 k-points, cell with vacuum, 7 steps) on 16 vCPUs (Intel Xeon), summing to 2.1 h.", "r²SCAN+U single point, 2 runs (22 atoms, spin-polarised): 94 s (64 k-points) and 1.7 min (56 k-points) on 4 vCPUs (Intel Xeon).", "r²SCAN+U single point, 10 runs (spin-polarised): from 63 s (44 atoms, 24 k-points) to 11 min (88 atoms, 12 k-points, cell with vacuum) on 16 vCPUs (Intel Xeon), summing to 54 min.", "r²SCAN+U single point with band energies (88 atoms, 12 k-points, bands at 29 k-points, spin-polarised, cell with vacuum): 30 min on 32 vCPUs (Intel Xeon).", "r²SCAN+U single point with band energies (22 atoms, 32 k-points, bands at 1 k-point, spin-polarised): 32 s on 4 vCPUs (Intel Xeon).", "HSE06 single point with band energies (22 atoms, 32 k-points, bands at 1 k-point, spin-polarised): 2.9 min on 16 vCPUs (AMD EPYC).", "HSE06 single point (44 atoms, 6 k-points, spin-polarised, cell with vacuum): 94 min on 16 vCPUs (Intel Xeon).", "r²SCAN+U relaxation in a fixed cell, out of memory (110 atoms, 8 k-points, spin-polarised, cell with vacuum): 12 s on 32 vCPUs (Intel Xeon).", "Together these used 459 vCPU-hours.", "These runs were for 5 cuts of its faces together."]}}